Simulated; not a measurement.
{"material": "amorphous Ge₂₂In₁₄S₅₈Se₆", "family": "infrared chalcogenide glasses", "design": {"base": "S", "second": "Se", "second_percent": 6, "third": "Ge", "third_percent": 22, "fourth": "In", "fourth_percent": 14}, "nominal_atomic_percent": {"Ge": 22.0, "In": 14.0, "S": 58.0, "Se": 6.0}, "method": "One cell of this glass, which learned potentials quenched from the melt and DFT then relaxed. One cell's values scatter about the glass's. The melts were cooled under a load, which was chosen to bring six trial glasses near their measured densities. So fast a quench leaves more disorder than a real glass has, and the composition may really crystallise or unmix. VASP then calculated the cells in r²SCAN+rVV10 at one k-point, without spin. A cell counts as relaxed if no force is over 0.15 eV/Å. A learned potential proposes how the ions follow a strain or a field, and directions in which it slides are pinned. That can leave one cell's modulus a fifth too high. The moduli are Voigt's averages, an upper bound. Neighbours are counted within 0.4 Å of the sum of their covalent radii but not across four-membered rings, and their means are over the atoms. The mean bond length averages each kind of bond's median. The formation energy is from the elements' crystals and molecules, whose runs had their own cutoff and k-meshes, with no correction. The electrons' responses are plain r²SCAN's. The spectrum is of independent electrons on a finer mesh, with the empty bands raised by HSE06's shift. Tauc's line is fitted where α is 100,000 to 400,000 per cm. The index is at 1550 nm, from that spectrum alone. The index leaves out the defects' absorption, below the Tauc gap or under 0.25 eV in r²SCAN. A nearly gapless cell's index can be a fifth from the others'.", "check_against_measurements": {"summary": "Against measurements on chalcogenide films and glasses, this method's mean error, and its root-mean-square error in a change, were: density 3% low and 4% (32 cases, and 1 with no value); Young's modulus 14% low and 20% (32 cases); index 7% high and 11% (18 cases); dielectric constant κ 4% high and 24% (8 cases, and 2 with no value); Tauc gap 22% low and 29% (27 cases). Over amorphous materials of all sorts, they were 1% high and 2% for 50 bond lengths, and 1% high and 13% for 53 coordination numbers. Between like materials the Tauc gap did no better than predicting no change. There were too few cases to judge dielectric constant κ. No formation energy or thermal conductivity was compared.", "properties": {"density": {"bar": "met", "least_change_taken_as_resolved": "10%"}, "Young's modulus": {"bar": "missed, with an error in a change of 20%, against a bar of 13% and 44% for predicting no change", "least_change_taken_as_resolved": "22%"}, "refractive index": {"bar": "missed, with an error in a change of 11%, against a bar of 3.5% and 22% for predicting no change", "least_change_taken_as_resolved": "13%"}, "mean bond length": {"bar": "missed, with an error in a change of 2.7% among films, against a bar of 2% and 22% for predicting no change", "least_change_taken_as_resolved": "4%"}, "mean coordination number": {"bar": "missed, with an error in a change of 13% (15% among films), against a bar of 10% and 69% for predicting no change", "least_change_taken_as_resolved": "17%"}}, "failed": {"Tauc gap, between like materials": "an error in a change of 29%, against a bar of 9% and 24% for predicting no change"}}, "atoms_in_the_cell": {"Ge": 22, "In": 14, "S": 58, "Se": 6}, "density_g_per_cm3": 3.493, "youngs_modulus_gpa": 23.158, "mean_coordination": 2.94, "mean_bond_length_angstrom": 2.382, "formation_energy_ev_per_atom": -0.371, "static_dielectric_constant": 9.917, "refractive_index": 2.276, "tauc_gap_ev": 2.267, "bulk_modulus_gpa": 17.905, "shear_modulus_gpa": 9.015, "electronic_dielectric_constant": 5.307, "hse06_gap_between_levels_at_gamma_ev": 1.78, "failures": [], "structure_from_the_learned_potential": {"cubic_cell_side_angstrom": 13.754, "positions_angstrom": {"Ge": [[4.554, 10.796, 5.702], [8.481, 9.763, 2.888], [1.916, 11.789, 10.534], [11.466, 2.917, 2.148], [5.515, 4.486, 10.741], [4.194, 2.357, 4.01], [11.277, 10.562, 0.41], [7.005, 1.745, 12.328], [10.174, 2.001, 5.234], [12.726, 8.771, 7.059], [1.374, 3.131, 5.992], [4.269, 12.737, 13.24], [6.759, 5.838, 7.657], [7.246, 3.98, 4.843], [0.802, 9.811, 13.349], [8.413, 6.273, 10.917], [12.123, 2.985, 7.833], [5.037, 8.205, 9.899], [6.453, 12.456, 7.211], [1.293, 11.288, 7.626], [2.143, 7.678, 2.1], [9.42, 12.091, 8.702]], "In": [[2.326, 6.105, 12.818], [0.653, 5.196, 8.779], [6.42, 12.538, 10.474], [12.628, 0.268, 0.71], [1.255, 4.011, 1.785], [4.453, 9.246, 13.413], [8.75, 7.414, 0.591], [11.422, 6.405, 9.387], [6.474, 7.727, 4.666], [0.601, 6.844, 5.159], [10.199, 12.992, 2.922], [10.52, 13.674, 11.625], [12.926, 3.758, 12.087], [4.748, 2.079, 0.904]], "S": [[6.514, 13.281, 12.871], [0.536, 6.38, 1.263], [8.056, 11.91, 2.971], [6.173, 8.855, 11.769], [2.202, 8.607, 12.122], [12.292, 5.14, 7.295], [13.451, 1.771, 6.545], [0.899, 7.618, 7.556], [8.748, 5.473, 2.125], [3.03, 0.747, 13.461], [5.057, 2.397, 11.351], [11.275, 0.122, 4.897], [12.73, 0.961, 12.19], [6.275, 3.966, 8.732], [3.691, 3.881, 2.337], [10.967, 3.8, 4.126], [4.325, 11.259, 1.053], [5.304, 12.884, 5.42], [0.976, 11.932, 12.579], [5.169, 6.891, 6.594], [13.461, 6.113, 10.918], [11.271, 12.91, 9.344], [5.18, 9.708, 3.902], [8.052, 1.911, 4.519], [8.686, 1.491, 10.941], [2.478, 1.451, 5.041], [5.687, 10.377, 7.613], [10.064, 2.278, 7.469], [6.966, 5.283, 12.244], [5.19, 3.585, 5.576], [6.877, 5.44, 3.047], [13.25, 2.772, 9.735], [9.65, 7.67, 12.091], [10.246, 1.203, 1.314], [12.984, 11.0, 6.868], [2.32, 10.772, 5.722], [4.086, 11.663, 11.241], [12.41, 11.854, 1.917], [1.296, 9.738, 1.76], [1.603, 3.705, 12.961], [1.694, 9.926, 9.372], [2.698, 7.565, 4.172], [8.683, 12.455, 6.714], [12.215, 8.004, 5.054], [3.782, 5.89, 10.615], [5.231, 0.796, 2.942], [2.502, 4.159, 7.586], [5.977, 0.279, 8.66], [11.155, 8.678, 8.625], [8.752, 8.626, 4.734], [7.388, 7.407, 9.182], [8.421, 5.252, 6.27], [10.469, 9.051, 1.876], [9.733, 4.785, 10.011], [7.008, 8.864, 1.481], [7.1, 2.696, 0.502], [0.587, 4.483, 4.395], [12.475, 9.235, 12.821]], "Se": [[8.205, 10.735, 10.092], [11.46, 4.529, 0.414], [4.121, 6.948, 0.913], [1.478, 13.361, 8.849], [13.636, 1.86, 2.499], [9.586, 11.858, 13.255]]}}, "structure_relaxed_by_dft": {"cubic_cell_side_angstrom": 13.808, "positions_angstrom": {"Ge": [[4.632, 10.734, 5.803], [8.543, 9.709, 2.992], [1.898, 11.792, 10.646], [11.477, 2.883, 2.253], [5.298, 4.605, 10.736], [4.248, 2.416, 3.977], [11.307, 10.577, 0.56], [6.903, 1.819, 12.339], [10.197, 2.015, 5.378], [12.879, 8.699, 7.138], [1.393, 3.121, 5.953], [4.409, 12.762, 13.115], [6.773, 5.96, 7.686], [7.271, 4.002, 4.893], [0.772, 9.883, 13.436], [8.368, 6.373, 10.931], [12.301, 2.934, 7.918], [5.297, 8.572, 9.741], [6.15, 12.775, 7.355], [1.316, 11.231, 7.712], [2.209, 7.677, 2.02], [9.891, 11.699, 7.989]], "In": [[2.111, 6.071, 12.81], [0.819, 5.093, 8.992], [7.406, 13.493, 9.948], [12.457, 0.237, 0.64], [1.202, 3.969, 1.825], [4.35, 9.348, 13.145], [8.818, 7.385, 0.654], [11.503, 6.341, 9.492], [6.482, 7.699, 4.574], [0.764, 6.841, 5.231], [10.26, 13.005, 3.048], [10.478, 13.088, 11.257], [12.965, 3.499, 12.21], [4.756, 2.069, 0.858]], "S": [[6.57, 13.402, 12.709], [0.537, 6.394, 1.266], [8.124, 11.853, 3.197], [6.292, 9.11, 11.677], [2.037, 8.616, 12.131], [12.489, 5.11, 7.444], [13.543, 1.741, 6.519], [1.016, 7.572, 7.642], [8.806, 5.396, 2.166], [3.081, 0.649, 13.519], [4.919, 2.521, 11.411], [11.15, 0.04, 5.166], [12.528, 0.885, 12.154], [6.224, 4.11, 8.782], [3.691, 3.897, 2.303], [11.023, 3.787, 4.239], [4.482, 11.261, 0.891], [5.068, 12.896, 5.461], [0.819, 11.991, 12.646], [5.187, 6.992, 6.598], [13.484, 5.958, 11.121], [11.418, 13.146, 9.038], [5.244, 9.763, 3.928], [8.081, 1.943, 4.627], [8.705, 1.582, 11.04], [2.521, 1.469, 4.976], [5.965, 10.483, 7.622], [10.171, 2.415, 7.594], [6.739, 5.559, 12.185], [5.188, 3.672, 5.572], [6.921, 5.393, 3.045], [13.524, 2.7, 9.771], [9.636, 7.705, 12.154], [10.17, 1.208, 1.478], [13.106, 10.919, 6.826], [2.409, 10.521, 5.891], [4.049, 11.646, 11.19], [12.474, 11.907, 2.016], [1.403, 9.774, 1.771], [1.577, 3.596, 13.095], [1.636, 9.906, 9.486], [2.855, 7.425, 4.072], [8.254, 13.504, 7.406], [12.352, 7.912, 5.135], [3.45, 5.846, 10.548], [5.396, 0.895, 2.963], [2.558, 4.174, 7.492], [5.218, 0.166, 8.938], [11.366, 8.659, 8.767], [8.792, 8.514, 4.818], [7.578, 7.568, 9.1], [8.432, 5.267, 6.339], [10.531, 9.008, 1.987], [9.658, 4.822, 10.064], [7.046, 8.815, 1.583], [7.069, 2.873, 0.405], [0.55, 4.484, 4.384], [12.48, 9.243, 13.017]], "Se": [[8.648, 11.235, 10.168], [11.542, 4.475, 0.505], [4.104, 6.999, 0.692], [1.473, 13.315, 8.88], [13.623, 1.761, 2.486], [9.655, 11.972, 13.546]]}}, "run_times": ["melt and quench on a learned NEP in LAMMPS, and an anneal on PET-MAD-S 1.6, 6 runs (100 atoms): 840 to 1,149 s each on 4 vCPUs (Intel Xeon).", "r²SCAN+rVV10 relaxation in VASP, 6 runs (100 atoms): 247 to 1,306 s each on 16 vCPUs (AMD EPYC, Intel Xeon).", "r²SCAN response to a field in VASP, 4 runs (100 atoms): 1,558 to 1,965 s each on 16 vCPUs (AMD EPYC, Intel Xeon).", "r²SCAN+rVV10 force constants in VASP, 4 runs (100 atoms): 613 to 1,345 s each on 16 vCPUs (AMD EPYC, Intel Xeon).", "r²SCAN+rVV10 elastic constants in VASP, 6 runs (100 atoms): 723 to 2,601 s each on 16 vCPUs (AMD EPYC, Intel Xeon).", "HSE06 levels in VASP, 4 runs (100 atoms): 135 to 199 s each on 16 vCPUs (AMD EPYC, Intel Xeon).", "r²SCAN optical spectrum in VASP, 4 runs (100 atoms): 412 to 691 s each on 16 vCPUs (AMD EPYC, Intel Xeon)."]}